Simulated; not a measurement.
{"case": "H as an interstitial at the interface of NiGe(101) on Ge(111)", "method": "The results below are calculated by density functional theory, and not measured. Each follows the name of its functional. The learned potential PET-MAD relaxed 319 starting structures. From its lowest, the roomiest holes, forms found in other regions and displacements of the best, r²SCAN in our DFT code (PAW, 500 eV, Gaussian smearing of 0.1 eV) relaxed 41 to 0.02 eV/Å on a shifted 3×3 k-mesh, and gave the listed sites' values on 6×5. The slab has a dipole correction. Its two ends are held, at the distance that PET-MAD's relaxation or else the clean cell gave, unless r²SCAN's stress across it was over 0.3 GPa and so reset that. HSE06, also in our DFT code, ran on the whole cell at r²SCAN's structures. Its value is its difference from r²SCAN on 2×2, added to r²SCAN's. Taking that on 2×2 with another shift instead moves the energies and shifts that are given by up to 0.05 eV. For 1 of HSE06's sites our DFT code warned that a state with a gap or unpaired electrons might lie lower, which wasn't pursued. Band edges are the bulk crystal's in the same functional, placed in the cell by the potential at its atoms. For the lower density, only each region's lowest site, and any undistorted rival of a distorted one, were relaxed again by r²SCAN in a wider cell, with spin where they had it and values on 3×3. The meshes leave a change of under about 0.03 eV between the densities unresolved. A site has spin only where a moment is given. Nothing has spin–orbit coupling.", "check_against_measurements": "This method failed its check against measurements: r²SCAN missed 14 segregation and partition energies at silicides and germanides by 0.46 eV (root mean square), against 0.28 eV for guessing zero, though nearly all of those rest on one study each and about half weren't at equilibrium. Its shifts at the lowest site missed 22 measured changes in the effective barrier, mostly at unknown densities of dopant, by 0.26 eV, against 0.29 eV for guessing no change, and had the right sign for only 11 of the 15 that were 0.1 eV or more. No measurement tested the segregation energy from the semiconductor's interior, which site is lowest, the barriers themselves, or any value in HSE06 or at the lower density.", "numerical_checks": "In 24 cases at contacts, r²SCAN single points in VASP came within 0.08 eV of our DFT code's for one segregation energy each and any shift, and a finer k-mesh moved those by up to 0.04 eV. A longer search found no lower site for that energy but for a form of Se in Si that only a dense sheet can take. A slab thinner by a fifth moved four dopants' energies at one contact by up to 0.07 eV from the semiconductor's interior and 0.13 eV from the metal's.", "limits": "This is one ordered interface at 0 K, with one dopant atom in each cell. It has no steps, dislocations, vacancies, clusters or second phases, which can dominate a real sample, and nothing tests whether so much of the dopant would dissolve.", "interface": "Calculated figures here are r²SCAN's, unless another method is named. NiGe (MnP type, space group Pnma, with a = 5.31, b = 3.45 and c = 5.80 Å before straining) is laid with its (101) face on Ge(111), and its [1 0 −1] direction along the semiconductor's [1 0 −1]. The semiconductor has r²SCAN's own lattice, and the contact is strained to fit it, by +2.0% along that direction and +0.7% across it. That leaves it under a mean tension of 2.8 GPa, which a relaxed film lacks. That stress lowers a dopant's energy inside the contact by about 0.09 eV for each 5 Å³ that it adds, and does the opposite for one that shrinks the crystal. This orientation was picked because it fits a small cell, and needn't be the one in which a real film grows. The Ge ends in a plane of 4 Ge. The next plane has 4 Ge, and the one over it 4 Ni and 2 Ge. At the interface, 3 Ge lie off the contact's own sites, and are counted with it. The bonds from the semiconductor to the contact, up to 1.2 times the sum of the covalent radii, are 4 Ge–Ge of 2.43 to 2.53 Å. The slab has 30 Å of the semiconductor under 16 Å of the contact. The contact's far face is held on the strained crystal's sites, and is bare. Hydrogen closes every bond of the semiconductor's far face. The learned potential PET-MAD searched over where each crystal ends and how the two lie, with single atoms of Ni and Ge added or removed, and r²SCAN relaxed 10 of its lowest structures. The lowest of those was taken. Short anneals with that potential then found no lower arrangement of the same atoms, and in r²SCAN another is only 0.17 eV higher. The search may have missed a lower structure, and kept only abrupt ones, so any mixing or further reaction of the two crystals is left out. The structure wasn't compared with a measured one.", "definitions": "The segregation energy is that of the cell with H on the lowest site found at the interface, less that with it on the lowest found in one side's interior, both as an interstitial. It is negative where the dopant prefers the interface, which reaches from about 3.3 Å under the boundary to 3.7 Å over it. The boundary is the height at which Ge, below, meets NiGe. The energies in sites count from that lowest site at the interface. Every cell is neutral and has one dopant, so in an interior too the dopants form a sheet. Its carriers can pass to the other side, 1 to 2 nm away, so that reference isn't a bulk crystal's at a set Fermi level. The shift is the doped cell's barrier for electrons less the clean cell's, from the electrostatic potential at the deep atoms of each side, so that it includes any band bending in the first 1 to 2 nm. The barrier for holes changes by as much the other way. A barrier lies between the Fermi level and a band edge of bulk Ge, and is negative where the Fermi level is in that band. H was also tried in place of Ge or Ni, with DFT only where the potential put that near the lowest. Sites that replace different atoms are compared at the chemical potentials that the crystals Ge and NiGe set.", "warnings": ["HSE06 had a coarse k-mesh here, on which other contacts' shifts were up to about 0.1 eV off.", "Some of these results are doubtful; see the notes after them."], "dopant_density_in_1e14_per_cm2": 1.79, "segregation_energy_eV": {"from the interior of Ge": {"r2SCAN": -1.61, "HSE06": -1.7}, "from the interior of NiGe": {"r2SCAN": -0.73, "HSE06": -0.69}}, "electron_barrier_shift_eV": {"r2SCAN": 0.11, "HSE06": 0.16}, "lowest_site_at_the_interface": {"relaxed_in": "r2SCAN", "place": "the interface", "sort": "as an interstitial", "height_over_the_boundary_A": 0.6, "neighbours": "1 Ge at 1.59 Å"}, "partition_energy_eV": {"inside NiGe less inside Ge": {"r2SCAN": -0.87, "HSE06": -1.01}}, "barriers_eV": {"r2SCAN": {"clean": {"for electrons": 0.25, "for holes": 0.11}, "doped": {"for electrons": 0.36, "for holes": 0.0}}, "HSE06": {"clean": {"for electrons": 0.46, "for holes": 0.29}, "doped": {"for electrons": 0.62, "for holes": 0.13}}}, "at_a_lower_density_in_r2SCAN": {"dopant_density_in_1e14_per_cm2": 0.9, "segregation_energy_eV": {"from the interior of Ge": -1.61, "from the interior of NiGe": -0.75}, "electron_barrier_shift_eV": 0.07, "neighbours_at_the_interface": "1 Ge at 1.59 Å"}, "sites": [{"relaxed_in": "r2SCAN", "place": "the interior of Ge", "sort": "as an interstitial", "height_over_the_boundary_A": -16.4, "neighbours": "2 Ge at 1.68 Å", "counts_as_the_interface": false, "energy_eV": {"r2SCAN": 1.61, "HSE06": 1.7}, "raises_the_upper_ends_levels_against_the_lowers_by_eV": {"r2SCAN": 0.46}}, {"relaxed_in": "r2SCAN", "place": "the interior of Ge", "sort": "as an interstitial", "height_over_the_boundary_A": -14.7, "neighbours": "2 Ge at 1.67 to 1.68 Å", "counts_as_the_interface": false, "energy_eV": {"r2SCAN": 1.64}, "raises_the_upper_ends_levels_against_the_lowers_by_eV": {"r2SCAN": 0.53}}, {"relaxed_in": "r2SCAN", "place": "the interface", "sort": "as an interstitial", "height_over_the_boundary_A": 0.6, "neighbours": "1 Ge at 1.59 Å", "counts_as_the_interface": true, "energy_eV": {"r2SCAN": 0.0, "HSE06": 0.0}, "electron_barrier_shift_eV": {"r2SCAN": 0.11, "HSE06": 0.16}}, {"relaxed_in": "r2SCAN", "place": "the interface", "sort": "as an interstitial", "height_over_the_boundary_A": 0.6, "neighbours": "1 Ge at 1.59 Å", "counts_as_the_interface": true, "energy_eV": {"r2SCAN": 0.01, "HSE06": 0.01}, "electron_barrier_shift_eV": {"r2SCAN": 0.11, "HSE06": 0.16}}, {"relaxed_in": "r2SCAN", "place": "the interface", "sort": "as an interstitial", "height_over_the_boundary_A": 1.3, "neighbours": "1 Ni at 1.57 Å and 1 Ge at 1.79 Å", "largest_move_of_another_atom_A": 1.0, "counts_as_the_interface": true, "energy_eV": {"r2SCAN": 0.1}, "electron_barrier_shift_eV": {"r2SCAN": 0.1}}, {"relaxed_in": "r2SCAN", "place": "the interface", "sort": "as an interstitial", "height_over_the_boundary_A": 1.3, "neighbours": "1 Ni at 1.58 Å and 1 Ge at 1.81 Å", "counts_as_the_interface": true, "energy_eV": {"r2SCAN": 0.15}, "electron_barrier_shift_eV": {"r2SCAN": -0.06}}, {"relaxed_in": "r2SCAN", "place": "the interior of NiGe", "sort": "as an interstitial", "height_over_the_boundary_A": 9.5, "neighbours": "3 Ni at 1.65 to 1.81 Å", "counts_as_the_interface": false, "energy_eV": {"r2SCAN": 0.73, "HSE06": 0.69}}, {"relaxed_in": "r2SCAN", "place": "the interior of NiGe", "sort": "as an interstitial", "height_over_the_boundary_A": 9.9, "neighbours": "3 Ni at 1.65 to 1.83 Å", "counts_as_the_interface": false, "energy_eV": {"r2SCAN": 0.75}}], "change_in_an_electrons_potential_energy": {"about": "In r²SCAN, with the dopant on that lowest site: the median over the other atoms in slices of 4 Å, against the deep atoms of Ge.", "height_over_the_boundary_A": [-30, -26, -21, -18, -15, -10, -6, -2, 2, 6, 10, 14, 17], "eV": [0.0, 0.0, 0.0, 0.0, 0.01, 0.02, 0.04, 0.07, -0.06, -0.1, -0.1, -0.11, -0.11]}, "structures": {"about": "Cartesian positions in Å, both relaxed in r²SCAN. The doped one has the lowest site at the interface, and began from PET-MAD's relaxed structure. Atoms count from 1.", "cell": [[0.0, 6.9508, 0.0], [-8.0261, 0.0, 0.0], [0.0, 0.0, 62.732]], "boundary_z": 39.51, "held_atoms": [1, 2, 7, 8, 13, 14, 19, 20, 25, 26, 27, 28, 125, 126, 127, 128, 129, 130, 131, 132, 145, 146, 147, 148, 149, 150, 151, 152], "clean": ["Ge -0.006 2.322 8.041", "Ge -6.026 3.480 8.822", "Ge -6.026 3.482 11.270", "Ge -4.020 4.640 12.090", "Ge -4.020 4.641 14.545", "Ge -2.014 5.799 15.365", "Ge -2.013 5.797 8.042", "Ge -0.006 0.005 8.822", "Ge -0.007 0.007 11.270", "Ge -6.026 1.164 12.090", "Ge -6.027 1.165 14.545", "Ge -4.020 2.323 15.365", "Ge -4.019 2.322 8.041", "Ge -2.013 3.480 8.822", "Ge -2.013 3.482 11.270", "Ge -0.007 4.640 12.090", "Ge -0.007 4.641 14.545", "Ge -6.027 5.799 15.365", "Ge -6.026 5.797 8.043", "Ge -4.019 0.005 8.822", "Ge -4.020 0.007 11.270", "Ge -2.013 1.164 12.090", "Ge -2.014 1.165 14.545", "Ge -0.007 2.323 15.365", "H -0.006 2.323 6.500", "H -2.013 5.798 6.501", "H -4.019 2.323 6.500", "H -6.025 5.798 6.502", "Ge -2.014 5.800 17.823", "Ge -0.008 0.007 18.643", "Ge -0.009 0.008 21.101", "Ge -6.028 1.166 21.921", "Ge -6.029 1.167 24.379", "Ge -4.024 2.325 25.202", "Ge -4.026 2.326 27.661", "Ge -2.019 3.484 28.479", "Ge -2.022 3.485 30.938", "Ge -0.024 4.648 31.765", "Ge -0.035 4.649 34.227", "Ge -6.049 5.809 35.017", "Ge -4.021 2.324 17.822", "Ge -2.015 3.482 18.642", "Ge -2.015 3.483 21.100", "Ge -0.008 4.640 21.918", "Ge -0.008 4.641 24.375", "Ge -6.029 5.799 25.196", "Ge -6.030 5.801 27.653", "Ge -4.020 6.952 28.466", "Ge -4.017 6.949 30.920", "Ge -2.023 1.163 31.747", "Ge -2.025 1.165 34.204", "Ge -8.017 2.300 34.956", "Ge -6.027 5.800 17.823", "Ge -4.021 0.007 18.643", "Ge -4.021 0.008 21.102", "Ge -2.015 1.166 21.922", "Ge -2.016 1.168 24.381", "Ge -0.009 2.325 25.202", "Ge -0.009 2.327 27.662", "Ge -6.031 3.489 28.486", "Ge -6.033 3.493 30.948", "Ge -4.021 4.641 31.777", "Ge -4.027 4.644 34.248", "Ge -2.035 5.823 35.089", "Ge -0.008 2.324 17.822", "Ge -6.027 3.482 18.642", "Ge -6.027 3.483 21.099", "Ge -4.021 4.640 21.920", "Ge -4.022 4.642 24.378", "Ge -2.013 5.799 25.195", "Ge -2.012 5.799 27.651", "Ge -0.009 0.008 28.477", "Ge -0.008 0.012 30.936", "Ge -6.013 1.166 31.733", "Ge -6.000 1.164 34.180", "Ge -4.014 2.322 35.071", "Ge -6.078 5.811 37.467", "Ge -4.112 6.954 38.382", "Ge -7.964 0.063 40.927", "Ge -7.977 2.307 37.386", "Ge -6.030 3.505 38.293", "Ge -6.641 3.555 40.667", "Ge -2.027 5.845 37.581", "Ge -8.029 0.047 38.395", "Ge -4.671 0.061 40.806", "Ge -4.017 2.326 37.555", "Ge -1.082 3.547 40.487", "Ni -2.275 0.048 42.205", "Ni -6.304 1.597 42.041", "Ni -5.006 1.842 44.483", "Ni -0.967 0.069 44.593", "Ge -3.334 0.061 44.388", "Ge -0.701 1.762 42.848", "Ge -3.906 1.905 42.314", "Ge -6.565 0.069 43.839", "Ni -6.703 0.063 46.106", "Ni -2.711 1.747 46.065", "Ge -5.125 1.802 46.818", "Ge -0.359 1.810 46.152", "Ni -2.264 3.545 42.375", "Ni -6.302 5.488 42.055", "Ni -5.013 5.233 44.486", "Ni -0.892 3.533 44.528", "Ge -3.278 3.539 44.563", "Ge -0.687 5.313 42.870", "Ge -3.919 5.167 42.320", "Ge -6.562 3.535 43.627", "Ni -6.707 3.538 46.000", "Ni -2.712 5.328 46.067", "Ge -5.127 5.274 46.819", "Ge -0.361 5.267 46.146", "Ge -1.939 3.469 38.216", "Ni -1.386 1.806 48.410", "Ni -5.403 0.063 48.461", "Ge -7.751 0.062 48.330", "Ge -2.991 0.062 47.696", "Ni -3.100 0.062 49.995", "Ni -7.123 1.804 49.917", "Ni -5.828 1.801 52.296", "Ni -1.772 0.061 52.331", "Ge -4.134 0.062 52.246", "Ge -1.509 1.803 50.728", "Ge -4.775 1.804 50.064", "Ge -7.402 0.062 51.544", "Ni -7.453 0.061 53.860", "Ni -3.458 1.799 53.819", "Ni -2.141 1.799 56.191", "Ni -6.135 0.061 56.232", "Ge -0.462 0.061 56.109", "Ge -5.868 1.799 54.613", "Ge -1.105 1.799 53.941", "Ge -3.726 0.061 55.438", "Ni -1.385 5.270 48.410", "Ni -5.388 3.538 48.443", "Ge -7.731 3.538 48.306", "Ge -2.971 3.538 47.657", "Ni -3.096 3.537 49.983", "Ni -7.122 5.270 49.917", "Ni -5.828 5.273 52.295", "Ni -1.773 3.537 52.336", "Ge -4.132 3.537 52.239", "Ge -1.509 5.271 50.727", "Ge -4.775 5.271 50.064", "Ge -7.409 3.537 51.545", "Ni -7.453 3.537 53.860", "Ni -3.458 5.274 53.819", "Ni -2.141 5.274 56.191", "Ni -6.135 3.537 56.232", "Ge -0.462 3.537 56.109", "Ge -5.868 5.274 54.613", "Ge -1.105 5.274 53.941", "Ge -3.726 3.537 55.438"], "doped": ["Ge -0.006 2.322 7.987", "Ge -6.026 3.480 8.768", "Ge -6.032 3.493 11.216", "Ge -4.027 4.652 12.035", "Ge -4.032 4.661 14.491", "Ge -2.027 5.820 15.311", "Ge -2.013 5.797 7.988", "Ge -0.006 0.005 8.768", "Ge -0.013 0.017 11.216", "Ge -6.033 1.176 12.035", "Ge -6.039 1.186 14.491", "Ge -4.033 2.345 15.310", "Ge -4.019 2.322 7.987", "Ge -2.012 3.480 8.768", "Ge -2.019 3.493 11.216", "Ge -0.014 4.652 12.036", "Ge -0.019 4.661 14.491", "Ge -6.040 5.820 15.311", "Ge -6.026 5.797 7.988", "Ge -4.019 0.005 8.768", "Ge -4.026 0.018 11.216", "Ge -2.020 1.176 12.035", "Ge -2.026 1.186 14.491", "Ge -0.020 2.345 15.310", "H -0.006 2.323 6.446", "H -2.013 5.798 6.447", "H -4.019 2.323 6.446", "H -6.025 5.798 6.447", "Ge -2.032 5.830 17.768", "Ge -0.027 0.039 18.589", "Ge -0.033 0.049 21.047", "Ge -6.053 1.208 21.866", "Ge -6.059 1.218 24.325", "Ge -4.054 2.377 25.148", "Ge -4.061 2.386 27.607", "Ge -2.054 3.548 28.421", "Ge -2.061 3.559 30.879", "Ge -0.064 4.723 31.713", "Ge -0.081 4.735 34.177", "Ge -6.091 5.885 34.971", "Ge -4.039 2.354 17.767", "Ge -2.033 3.514 18.587", "Ge -2.039 3.524 21.045", "Ge -0.033 4.682 21.863", "Ge -0.038 4.691 24.320", "Ge -6.060 5.851 25.141", "Ge -6.066 5.861 27.598", "Ge -4.056 7.014 28.412", "Ge -4.058 7.020 30.866", "Ge -2.065 1.240 31.686", "Ge -2.072 1.260 34.140", "Ge -8.060 2.385 34.902", "Ge -6.045 5.830 17.768", "Ge -4.040 0.038 18.589", "Ge -4.045 0.049 21.047", "Ge -2.040 1.208 21.867", "Ge -2.045 1.219 24.326", "Ge -0.039 2.377 25.147", "Ge -0.044 2.388 27.607", "Ge -6.067 3.550 28.432", "Ge -6.073 3.563 30.895", "Ge -4.061 4.713 31.723", "Ge -4.071 4.724 34.193", "Ge -2.084 5.925 35.021", "Ge -0.026 2.355 17.768", "Ge -6.046 3.513 18.587", "Ge -6.051 3.523 21.044", "Ge -4.046 4.682 21.865", "Ge -4.052 4.692 24.323", "Ge -2.044 5.851 25.138", "Ge -2.048 5.861 27.594", "Ge -0.045 0.070 28.421", "Ge -0.050 0.083 30.880", "Ge -6.056 1.235 31.678", "Ge -6.048 1.240 34.126", "Ge -4.069 2.401 35.017", "Ge -6.116 5.884 37.425", "Ge -4.160 7.056 38.337", "Ge -8.007 0.096 40.880", "Ge -8.043 2.410 37.332", "Ge -6.089 3.580 38.272", "Ge -6.783 3.546 40.648", "Ge -2.083 5.970 37.506", "Ge -8.065 0.130 38.324", "Ge -4.759 0.065 40.775", "Ge -4.069 2.432 37.502", "Ge -1.252 3.275 40.370", "Ni -2.278 -0.018 42.220", "Ni -6.344 1.583 42.036", "Ni -5.017 1.814 44.481", "Ni -0.974 0.033 44.605", "Ge -3.344 0.038 44.387", "Ge -0.732 1.735 42.895", "Ge -3.905 1.873 42.299", "Ge -6.588 0.042 43.832", "Ni -6.694 0.047 46.108", "Ni -2.714 1.736 46.058", "Ge -5.123 1.788 46.816", "Ge -0.359 1.790 46.149", "Ni -2.273 3.545 42.396", "Ni -6.318 5.447 42.058", "Ni -5.031 5.220 44.494", "Ni -0.901 3.525 44.540", "Ge -3.297 3.524 44.551", "Ge -0.670 5.282 42.843", "Ge -3.945 5.152 42.302", "Ge -6.564 3.511 43.613", "Ni -6.707 3.517 45.995", "Ni -2.715 5.306 46.060", "Ge -5.125 5.256 46.820", "Ge -0.356 5.248 46.152", "Ge -2.010 3.626 38.115", "Ni -1.385 1.793 48.411", "Ni -5.401 0.047 48.462", "Ge -7.748 0.050 48.329", "Ge -2.986 0.047 47.688", "Ni -3.097 0.054 49.989", "Ni -7.120 1.795 49.918", "Ni -5.826 1.794 52.296", "Ni -1.772 0.057 52.331", "Ge -4.132 0.058 52.246", "Ge -1.505 1.796 50.729", "Ge -4.772 1.794 50.063", "Ge -7.401 0.054 51.545", "Ni -7.453 0.061 53.860", "Ni -3.458 1.799 53.819", "Ni -2.141 1.799 56.191", "Ni -6.135 0.061 56.232", "Ge -0.462 0.061 56.109", "Ge -5.868 1.799 54.613", "Ge -1.105 1.799 53.941", "Ge -3.726 0.061 55.438", "Ni -1.383 5.258 48.410", "Ni -5.384 3.525 48.444", "Ge -7.727 3.526 48.304", "Ge -2.968 3.523 47.655", "Ni -3.090 3.527 49.982", "Ni -7.118 5.260 49.920", "Ni -5.825 5.269 52.295", "Ni -1.772 3.533 52.336", "Ge -4.130 3.532 52.240", "Ge -1.506 5.266 50.728", "Ge -4.770 5.261 50.064", "Ge -7.406 3.529 51.547", "Ni -7.453 3.537 53.860", "Ni -3.458 5.274 53.819", "Ni -2.141 5.274 56.191", "Ni -6.135 3.537 56.232", "Ge -0.462 3.537 56.109", "Ge -5.868 5.274 54.613", "Ge -1.105 5.274 53.941", "Ge -3.726 3.537 55.438", "H -9.307 1.718 40.072"]}, "notes_on_the_results": {"warnings": ["In r²SCAN the Fermi level of the doped cell lies at or past a band edge of Ge. Carriers then limit the shift, which depends on the method's gap and the slab's thickness."]}, "run_times": ["r²SCAN relaxation in our DFT code, 43 runs (152 to 153 atoms): 464 to 1,368 s each on 16 vCPUs (AMD EPYC).", "search of the dopant's sites with the learned potential PET-MAD (152 atoms): 531 s on 16 vCPUs (Intel Xeon).", "r²SCAN single point in our DFT code, 12 runs (2 to 153 atoms): 5 to 219 s each on 16 vCPUs (AMD EPYC).", "r²SCAN relaxation in our DFT code, 6 runs (153 to 305 atoms): 774 to 4,358 s each on 32 vCPUs (AMD EPYC).", "r²SCAN single point in our DFT code, 15 runs (152 to 305 atoms): 239 to 1,864 s each on 32 vCPUs (AMD EPYC).", "HSE06 single point in our DFT code, 10 runs (152 to 153 atoms): 239 to 476 s each on 32 vCPUs (AMD EPYC).", "r²SCAN band edges of a bulk crystal in our DFT code, 2 runs (2 atoms): 6 to 7 s each on 16 vCPUs (AMD EPYC).", "HSE06 band edges of a bulk crystal in our DFT code (2 atoms): 9 s on 16 vCPUs (AMD EPYC)."]}